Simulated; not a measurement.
{"property": "energy of a planar fault in a random alloy", "host": "Ru", "host_structure": "hcp", "alloy": "Ru(1−x)Mo(x) at x = 0.083", "fault": "I2 stacking fault on (0 0 0 1)", "series": ["The I2 stacking fault on (0 0 0 1) in hcp Ru(1−x)Mo(x)", "The I2 stacking fault on (0 0 0 1) in hcp Ru with a guest on a twelfth of the sites of Ru"], "definition": "The energy is the excess over the same cell before it slips, for each unit of area. It's the mean over six planes, each slipped in turn, with no atoms changing places, and so with no segregation. The alloy is taken as random, in the host's structure, and needn't be stable so.", "method": "r²SCAN, with plane waves and PAW, in a leaning periodic cell of 72 atoms with no vacuum, and one fault in its 13 Å. The cell is a special quasirandom one of our own making, with as many guests in each plane, annealed so that their pairs, and the changes in those on slipping, are near a random alloy's. Its volume and c/a and atoms were relaxed. After each slip the atoms and the cell's height relaxed again. The plane waves faded out smoothly about a cutoff of 450 eV, with Gaussian smearing of 0.2 eV, and energies are taken to zero width. It was relaxed on 3×3×2 k-points, and its energy is on 6×6×4. The DFT code's search for lower electronic states ran on each final structure, on the coarser mesh, and included magnetic ones. PBEsol and RPBE repeated every slip as single points on r²SCAN's structures, at 360 and 360 eV. The structures were scaled by 0.996 for PBEsol and 1.011 for RPBE, which brings the pure host to that functional's own volume. There is no spin–orbit coupling, and no vibration or temperature. r²SCAN took 3 such cells, from different seeds, and the energy is their mean. The other methods took the first alone, and add r²SCAN's change from that to the mean. The details below are the first's.", "known_errors": "The changes from the pure host missed their check against six measured alloys, of Cu, Ag, Ni and Ge. All fell, as measured, but five fell too far, and the median error was 91% (19 mJ/m²). In Cu that can take the energy below zero, where the measured ones stay positive. The one semiconductor was GeSi, whose measured change is within its own error. Real alloys needn't be random. Denser k-meshes moved three metallic alloys' energies by about 2 mJ/m² or less, which is up to a third of a small one. Six pure metals in this short cell were within 3 mJ/m² of their own records, which is 16% for Ag. Dilute cells from different seeds can be alike, and then understate the error. ", "fault_energy_mJ_per_m2": {"r2SCAN": 629, "PBEsol": 621, "RPBE": 556}, "agreement": "The methods agree on the sign. They span 73, or 12% of their mean size.", "by_cell_r2SCAN_mJ_per_m2": [629, 629, 629], "by_slip_mJ_per_m2": {"r2SCAN": [652, 613, 639, 631, 611, 630], "PBEsol": [641, 607, 631, 624, 604, 622], "RPBE": [575, 543, 565, 558, 540, 556]}, "standard_deviation_of_single_slips_r2SCAN_mJ_per_m2": 15.5, "at_the_fault_r2SCAN": {"on_the_coarser_mesh_mJ_per_m2": 680, "expansion_along_the_normal_ang": 0.08, "bonds_across_a_plane": {"Mo–Mo": {"count": 0.2, "mean_ang": 2.812}, "Mo–Ru": {"count": 5.7, "mean_ang": 2.734}, "Ru–Ru": {"count": 30.2, "mean_ang": 2.732}}}, "before_the_slip_r2SCAN": {"a_ang": 2.715, "c_ang": 4.28, "a_over_the_host's": 1.004, "bonds_in_the_cell": {"Mo–Mo": {"count": 1.0, "mean_ang": 2.722}, "Mo–Ru": {"count": 70.0, "mean_ang": 2.692}, "Ru–Ru": {"count": 361.0, "mean_ang": 2.682}}, "mean_bader_charges_e": {"Ru": -0.07, "Mo": 0.82}, "cell_ang": [[8.145, -4.703, 0.0], [0.0, 9.405, 0.0], [0.0, 0.0, 12.839]], "atoms_ang": ["Ru 1.335 0.794 1.071", "Ru 2.712 3.156 1.065", "Ru 4.093 0.779 1.069", "Ru 5.415 3.126 1.077", "Ru 6.779 0.782 1.066", "Mo 0.000 7.839 1.065", "Ru 1.372 5.481 1.071", "Ru 2.719 -1.578 1.076", "Ru 4.063 5.495 1.064", "Ru 5.434 -1.564 1.067", "Ru 6.795 -3.905 1.069", "Ru 0.009 3.128 1.072", "Mo 2.715 1.571 3.194", "Ru 4.079 3.932 3.211", "Ru 5.453 1.570 3.205", "Ru 6.788 3.918 3.206", "Ru 0.001 6.266 3.216", "Ru 1.363 -0.793 3.218", "Ru 2.717 6.266 3.206", "Ru 4.068 -0.803 3.221", "Ru 5.429 -3.145 3.209", "Ru 6.793 -0.777 3.204", "Ru -0.014 1.575 3.214", "Ru 1.341 3.926 3.216", "Ru 1.344 0.789 5.364", "Ru 2.706 3.141 5.353", "Ru 4.062 0.786 5.338", "Mo 5.416 3.126 5.354", "Ru 6.791 0.782 5.352", "Ru 0.009 7.831 5.341", "Ru 1.362 5.491 5.358", "Ru 2.702 -1.581 5.350", "Ru 4.066 5.500 5.343", "Ru 5.441 -1.571 5.359", "Ru 6.797 -3.902 5.349", "Ru -0.001 3.125 5.339", "Ru 2.705 1.575 7.487", "Ru 4.077 3.925 7.492", "Ru 5.448 1.575 7.495", "Ru 6.789 3.919 7.489", "Ru -0.003 6.269 7.488", "Ru 1.346 -0.781 7.492", "Ru 2.715 6.259 7.492", "Mo 4.062 -0.789 7.452", "Ru 5.427 -3.151 7.486", "Ru 6.797 -0.774 7.490", "Ru -0.008 1.576 7.492", "Ru 1.347 3.918 7.489", "Ru 1.350 0.786 9.617", "Ru 2.718 3.141 9.632", "Ru 4.076 0.794 9.629", "Ru 5.420 3.126 9.621", "Ru 6.786 0.796 9.627", "Ru 0.007 7.833 9.641", "Ru 1.366 5.489 9.622", "Ru 2.708 -1.583 9.627", "Ru 4.064 5.490 9.631", "Mo 5.444 -1.573 9.663", "Ru 6.800 -3.917 9.626", "Ru 0.014 3.124 9.631", "Mo 2.714 1.565 11.789", "Ru 4.092 3.928 11.762", "Ru 5.450 1.578 11.770", "Ru 6.781 3.920 11.768", "Ru 0.003 6.260 11.764", "Ru 1.368 -0.795 11.762", "Ru 2.716 6.269 11.776", "Ru 4.059 -0.800 11.763", "Ru 5.432 -3.154 11.777", "Ru 6.806 -0.779 11.777", "Ru -0.012 1.578 11.763", "Ru 1.341 3.925 11.764"]}, "run_times": ["r²SCAN relaxation of the perfect crystal, in the DFT code (2 atoms): 19 s on 8 vCPUs (AMD EPYC).", "r²SCAN relaxation and single point of the perfect alloy, in the DFT code, 3 runs (72 atoms): 555 to 602 s each on 16 vCPUs (AMD EPYC).", "r²SCAN relaxation and single point of the alloy, slipped on one plane, in the DFT code, 18 runs (72 atoms): 580 to 830 s each on 16 vCPUs (AMD EPYC).", "PBEsol search for the perfect crystal's volume, in the DFT code (2 atoms): 7 s on 8 vCPUs (AMD EPYC).", "PBEsol single points on r²SCAN's structures, in the DFT code, 7 runs (72 atoms): 179 to 233 s each on 16 vCPUs (AMD EPYC).", "RPBE search for the perfect crystal's volume, in the DFT code (2 atoms): 9 s on 8 vCPUs (AMD EPYC).", "RPBE single points on r²SCAN's structures, in the DFT code, 7 runs (72 atoms): 221 to 257 s each on 16 vCPUs (AMD EPYC)."]}